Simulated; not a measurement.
{"formula": "RbSrCo2Br8", "space_group": "P-1", "property": "effective masses", "method": {"name": "r²SCAN+U+rVV10 without spin–orbit coupling or phonons, as the bare bands' conductivity masses, averaged over each edge's carriers at 300 K", "program": "The DFT code and BoltzTraP2 26.3.1"}, "notes": ["A carrier's mass is the harmonic mean over directions.", "The distance to the next band is the least at one k-point, among the states within 0.1 eV of the edge.", "The moments are held in their order, which a real crystal may have lost at 300 K. Another order, even of nearly the same energy, can halve or double a heavy mass.", "Values are capped at 50 mₑ. A heavier mass is only rough, and the interpolation's noise can make it far too light.", "These masses can depend strongly on the U, and with the same U two codes differed by a quarter in one of our tests. Real carriers in such a crystal may hop as small polarons, which are left out.", "The remaining notes are on the crystal's structure and ground state.", "A non-collinear magnetic order, of which none was calculated, may be lower.", "In our tests on five chlorides and bromides, the gap in r²SCAN with a U was up to 1.5 eV too narrow.", "r²SCAN+U+rVV10 can choose the wrong magnetic order, or give one to a crystal that really has none.", "With a U, an order of the d orbitals can distort a crystal far more than it really does."], "caution": "Some of these results are doubtful; see the notes after them.", "structure": {"cell": {"a": 6.824, "b": 6.885, "c": 10.196, "alpha": 106.46, "beta": 91.78, "gamma": 118.79}, "sites": [["Rb", "1a", 0, 0, 0], ["Sr", "1f", 0.5, 0, 0.5], ["Co", "2i", 0.2294, 0.4906, 0.7561], ["Br", "2i", 0.1029, 0.5175, 0.333], ["Br", "2i", 0.2031, 0.1156, 0.6907], ["Br", "2i", 0.2565, 0.6135, 0.0062], ["Br", "2i", 0.4324, 0.2171, 0.2923]], "relaxed_in": "r²SCAN+U+rVV10 (U = 2.3 eV on Co)", "starting_structure": "a calculated one from the Alexandria database"}, "values": {"electron_mass_mₑ": 24, "electron_masses_by_direction_mₑ": {"at 5° from a": 9.9, "at 7° from c": 41, "normal to the ac plane": "over 50"}, "electron_density_of_states_mass_mₑ": 8.3, "effective_density_of_conduction_states_at_300_K_per_cm3": 6e+20, "distance_to_the_next_conduction_band_of_its_spin_eV": 2.49, "hole_mass_mₑ": 4.1, "hole_masses_by_direction_mₑ": {"along c": 1.6, "at 14° from a": 15, "at 14° from the normal to the ac plane": 33}, "hole_density_of_states_mass_mₑ": 5.4, "effective_density_of_valence_states_at_300_K_per_cm3": 3.1e+20, "distance_to_the_next_valence_band_of_its_spin_eV": 0.01}, "ground_state": {"method": "r²SCAN+U+rVV10", "program": "dft", "energy_above_hull_meV_per_atom": 106, "magnetic_order": "antiferromagnetic"}, "notes_on_the_results": {"notes": ["Electrons: 9.93 mₑ at 5° from a, 41.2 at 7° from c and 940 normal to the ac plane, with a harmonic mean of 23.8. Their density-of-states mass, with all bands and valleys, is 8.30 mₑ. At the edge's own wavevector, the next band of its spin lies 2.51 eV higher. Among the states within 0.1 eV of the edge, that vertical distance falls to about 2.49 eV.", "The gap of these bands, 0.33 eV, is well under HSE06's, 0.97, but HSE06 can overstate the gaps of such compounds, so either may be the nearer.", "The real crystal may be a metal, without these band edges.", "The magnetic cell is twice as large as the crystal's primitive cell. That folds the bands, so the next band can be the same one, brought from another wavevector.", "The remaining notes are on the crystal's structure and ground state.", "The crystal's relaxation began in space group R-3 with 12 atoms in the primitive cell, and didn't keep that symmetry."], "on_the_method": {"known_error": "We have no test on magnets or on bands as narrow as its electrons' and holes', whose masses depend strongly on the functional and the U, and whose real carriers often hop as small polarons."}}, "run_times": {"this_property": ["r²SCAN+U+rVV10 single point with band energies, 6 runs (24 atoms, 54 k-points, spin-polarised): from 68 s (bands at 37 k-points) to 10 min (bands at 320 k-points) on 16 vCPUs (Intel Xeon), summing to 22 min.", "BoltzTraP2, band interpolation and Boltzmann transport (24 atoms, 18 bands, 587 irreducible k-points): 24 s on 4 vCPUs (AMD EPYC).", "Together these used 6.0 vCPU-hours."]}}